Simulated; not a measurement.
{"formula": "W3Si", "space_group": "Pm-3n", "property": "Bader charges", "method": {"name": "r²SCAN, with Bader's analysis of the density", "program": "our DFT code", "known_error": "In our tests on over 100 crystals, our DFT code's and VASP's mean charges of an element differed by 0.01 e in the median, and by about 0.3 e at most, in perchlorates, where our DFT code's match a calculation with all the electrons."}, "notes": ["A Bader charge is not an oxidation state: in a salt it's usually smaller, and in an alloy it also counts how the atoms share the space.", "Our own script averages the atoms' charges, and gives any maximum of the density on a bond between two like atoms of a non-metal or metalloid to those atoms.", "Electrons between the atoms, as in an electride, count as an atom's unless the density has a maximum there.", "The values leave out spin–orbit coupling."], "caution": "The crystal's structure or ground state is in some doubt; see the notes after the results.", "values": {"mean_charges_e": {"W": 0.16, "Si": -0.47}, "mean_basin_volumes_Å3": {"W": 15.2, "Si": 13.8}}, "structure": {"cell": {"a": 4.914}, "sites": [["W", "6c", 0.25, 0, 0.5], ["Si", "2a", 0, 0, 0]], "relaxed_in": "r²SCAN", "starting_structure": "a calculated one from the Alexandria database"}, "ground_state": {"method": "r²SCAN", "program": "our DFT code", "energy_above_hull_meV_per_atom": 64, "magnetic_order": "none"}, "notes_on_the_results": {"notes": ["The remaining notes are on the crystal's structure and ground state.", "Learned potentials relaxed some other structures of this formula and put them higher, and DFT didn't calculate them, so one may still be lower."]}, "run_times": {"this_property": ["Our DFT code, r²SCAN single point with Bader charges (8 atoms, 686 k-points): 23 s on 4 vCPUs (AMD EPYC)."]}}